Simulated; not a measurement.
{"formula": "CaLa4Ga5", "space_group": "P4/mmm", "property": "Bader charges", "method": {"name": "r²SCAN, with Bader's analysis of the density", "program": "our DFT code", "known_error": "In our tests on over 100 crystals, our DFT code's and VASP's mean charges of an element differed by 0.01 e in the median, and by about 0.3 e at most, in perchlorates, where our DFT code's match a calculation with all the electrons."}, "notes": ["Sites are numbered by element in the order of the structure's list, and are given only where an element's atoms differ by 0.05 e or more.", "A Bader charge is not an oxidation state: in a salt it's usually smaller, and in an alloy it also counts how the atoms share the space.", "Our own script averages the atoms' charges, and gives any maximum of the density on a bond between two like atoms of a non-metal or metalloid to those atoms.", "Electrons between the atoms, as in an electride, count as an atom's unless the density has a maximum there."], "values": {"mean_charges_e": {"Ca": 1.31, "La": 1.2, "Ga": -1.23}, "charges_of_unlike_sites_e": {"Ga1": -1.19, "Ga2": -1.28, "Ga3": -1.19}, "mean_basin_volumes_Å3": {"Ca": 14.8, "La": 24.8, "Ga": 29.9}}, "structure": {"cell": {"a": 3.744, "c": 18.815}, "sites": [["Ca", "1a", 0, 0, 0], ["La", "2g", 0, 0, 0.1941], ["La", "2g", 0, 0, 0.399], ["Ga", "1d", 0.5, 0.5, 0.5], ["Ga", "2h", 0.5, 0.5, 0.0933], ["Ga", "2h", 0.5, 0.5, 0.2987]], "relaxed_in": "r²SCAN", "starting_structure": "a calculated one from the Alexandria database"}, "ground_state": {"method": "r²SCAN", "program": "our DFT code", "energy_above_hull_meV_per_atom": 90, "magnetic_order": "none"}, "run_times": {"this_property": ["Our DFT code, r²SCAN single point with Bader charges (10 atoms, 507 k-points): 33 s on 4 vCPUs (AMD EPYC)."]}}